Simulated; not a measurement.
{"formula": "InSnIBr4", "space_group": "C2/m", "property": "Mössbauer parameters", "of": {"nucleus": "119Sn"}, "method": {"name": "r²SCAN+rVV10", "program": "dft", "known_error": "In our tests its isomer shifts missed 27 measured ones by 0.12 mm/s on average, and its splittings were typically a quarter off, and too large for tin(II)."}, "notes": ["The parameters are for atoms at rest. Velocities are for the γ ray of 23.87 keV. The splitting has the sign of eQVzz, for the excited level's tabulated quadrupole moment Q of −132 mb (Stone, IAEA, INDC(NDS)-0833, 2021).", "The isomer shift is against CaSnO₃ or SnO₂, from the density at the nucleus by a straight line that is fitted to the measured shifts of 27 sites. How well it ranks similar crystals hasn't been tested.", "Spin–orbit coupling is left out, which can move the gradients at and beside In, Sn and I. In our tests it moved some heavy elements' by next to nothing, and Bi's in Bi₂Se₃ by over half.", "Where the asymmetry is near 1, the signs and Vzz's axis say little.", "The remaining notes are on the crystal's structure and ground state.", "The gap of a halide in r²SCAN+rVV10 is typically 25 to 35% too narrow, by our tests."], "structure": {"cell": {"a": 12.19, "b": 9.663, "c": 10.199, "beta": 111.15}, "sites": [["In", "4i", 0.1417, 0, 0.3502], ["Sn", "4i", 0.4357, 0, 0.7703], ["I", "4i", 0.3283, 0, 0.9873], ["Br", "4i", 0.1579, 0, 0.604], ["Br", "4i", 0.3549, 0, 0.3792], ["Br", "8j", 0.0214, 0.1952, 0.1995]], "relaxed_in": "r²SCAN+rVV10", "starting_structure": "a calculated one from the Alexandria database"}, "values": {"sites": {"Sn": {"isomer_shift_mm_per_s": 3.95, "quadrupole_splitting_mm_per_s": 0.9, "Vzz_1e21_V_per_m2": -9.66, "asymmetry": 0.9, "Vzz_axis": "along c"}}}, "ground_state": {"method": "r²SCAN+rVV10", "program": "dft", "energy_above_hull_meV_per_atom": 92, "magnetic_order": "none"}, "notes_on_the_results": {"notes": ["By Löwdin's projections, Sn's valence shell holds 1.94 s and 1.55 p electrons, of which the p orbital along the axis of Vzz holds 0.58 electrons, and the two across it 0.49 each on average. These counts move charge from anions to cations, so they compare only between sites with like neighbours, and to about 0.03 electron. In our tests an imbalance of under 0.2 electron followed the gradient poorly. In a few test crystals an s electron was worth about +3.6 mm/s of shift, and a p electron −0.4."]}, "run_times": {"this_property": ["r²SCAN+rVV10 single point with electric field gradients (14 atoms, 75 k-points): 8 s on 16 vCPUs (Intel Xeon).", "r²SCAN+rVV10 single point (14 atoms, 75 k-points): 24 s on 16 vCPUs (Intel Xeon).", "Together these used 8.5 vCPU-minutes."]}}